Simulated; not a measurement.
{"formula": "Ag4SF3", "space_group": "P2/c", "property": "optical response and colour of a metal", "method": {"name": "r²SCAN", "program": "dft", "known_error": "In our tests on 21 metals, its reflectance near 633 nm missed the measured one by 4 percentage points in the median, but by 19 to 28 in copper, TiN and AuAl₂, and in an earlier test by 38 in VN."}, "notes": ["The spectrum is that of independent particles, without local fields or spin–orbit coupling. The free electrons' damping isn't calculated, but taken as 0.1 eV. The transitions between bands are smeared by 0.1 eV, and their lifetimes, which would smooth peaks and dips, are left out.", "A reflectance is a flat surface's at normal incidence, and the colour is that of its mirror reflection in daylight. They and ε are means over polarisations. The film is free-standing and has that mean ε, and the sunlight is AM1.5G. The sphere is far smaller than the wavelength, and a value for a range is a mean over photon energy. The dip is the lowest clear local minimum from 390 to 750 nm, and its place is only rough.", "r²SCAN puts the filled d bands of Ag too high, so any transitions from them begin too low, in a true metal by some tenths of an eV.", "The lowest plasmon is taken as the first energy at which ε₁ rises through zero with an ε₂ under 2, or under 5 if that zero is sharp. The strongest peak of energy loss can lie far higher."], "values": {"unscreened_plasma_energy_of_free_electrons_eV": 1.62, "least_unscreened_plasma_energy_over_polarisations_eV": 1.03, "polarisation_of_plasmon_and_onset": "in the direction in which the crystal conducts best", "lowest_plasmon_eV": 1.66, "interband_onset_eV": null, "width_of_clear_window_above_plasmon_eV": 0.0, "reflectance_percent": {"450 nm": 17, "550 nm": 16, "633 nm": 16, "650 nm": 15}, "permittivity_at_633_nm": {"ε1": 4.3, "ε2": 2.7}, "dip_in_reflectance": {"wavelength_nm": 670, "reflectance_percent": 15}, "interband_ε2": {"0.5 eV": 19, "0.75 eV": 10, "1 eV": 5.2, "1.25 eV": 4.3, "1.5 eV": 3.3, "2 eV": 2.9, "3 eV": 2.6, "5 eV": 3.3}, "colour_CIELAB": {"L*": 47, "a*": 0, "b*": -2, "C*": 2}, "sunlight_absorbed_by_an_opaque_piece_percent": 74, "daylight_through_a_10_nm_film_percent": 73, "width_of_hyperbolic_range_eV": 0.39, "absorption_of_a_small_sphere_in_water_um2_per_um3": {"400 to 700 nm": 11, "700 to 1350 nm": 14}, "mean_interband_ε2_from_800_to_2500_nm": 7.6}, "structure": {"cell": {"a": 5.493, "b": 7.523, "c": 6.315, "beta": 110.99}, "sites": [["Ag", "4g", 0.2251, 0.128, 0.4841], ["Ag", "4g", 0.2799, 0.3627, 1.0099], ["S", "2e", 0, 0.388, 0.25], ["F", "2e", 0, 0.8686, 0.25], ["F", "2f", 0.5, 0.0818, 0.25], ["F", "2f", 0.5, 0.6555, 0.25]], "relaxed_in": "r²SCAN", "starting_structure": "a calculated one from the Alexandria database"}, "ground_state": {"method": "r²SCAN", "program": "dft", "energy_above_hull_meV_per_atom": 39, "magnetic_order": "none"}, "notes_on_the_results": {"notes": ["The free electrons' plasma energy is 1.62 eV (2.3 at 12° from c, 1.2 at 33° from a and 1.0 along b). The plasmon is given for light polarised in the direction in which the crystal conducts best. With the transitions between bands, the lowest plasmon lies at 1.66 eV, where that polarisation's ε₁ rises through zero and ε₂, with the free electrons' part, is 1.9.", "Up to 8 eV, the mean ε₂ of the transitions between bands has local peaks of 3.2 at 2.6 eV and 4.6 at 4.4 eV. For light polarised in the direction in which the crystal conducts best, the ε₂ of the transitions between bands is already over 1 at 0.3 eV, the lowest energy that is looked at, so no onset is given. It is over 1 at the plasmon, so no clear window, in which it would stay under 1, opens there.", "At 633 nm, by axis, ε is 1.8 + 1.6i at 10° from c, 3.8 + 2.5i along b and 7.2 + 4.0i nearly perpendicular to the bc plane. Depending on the polarisation, the reflectance runs from 8 to 25%, a contrast of 17 points.", "Between 0.5 and 5 eV, a small sphere of it in water absorbs with its most prominent peak at 1.56 eV, where its cross-section for each volume is 20 μm² per μm³ and ε is −1.7 + 2.8i for the polarisation that absorbs most. By 5 eV that cross-section has risen further, to 37. The sphere's plasmon needs ε₁ near −3.5 and a small ε₂.", "From 0.89 eV to 1.28 eV the crystal is hyperbolic: ε₁ is negative for one polarisation and positive for another, and in both larger in size than ε₂. The loss matters least at 1.00 eV, where ε is −11 + 5.2i at 3° from c and 3.9 + 1.6i nearly perpendicular to the bc plane. Its lower end is set by the positive ε₁, and just beyond it ε is 2.2 + 2.4i nearly perpendicular to the bc plane. Its upper end is set by the negative ε₁, and just beyond it ε is −2.9 + 3.0i at 3° from c."]}, "run_times": {"this_property": ["r²SCAN single point with independent-particle optics (16 atoms, 252 k-points, 126-point k-mesh for the optics, 178 bands, k·p interpolation between the k-points): 49 s on 16 vCPUs (Intel Xeon)."]}}